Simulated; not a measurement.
{"formula": "C3H9F6N3O2V2", "space_group": "P222_1", "property": "vacancy", "of": {"defect": "H vacancy", "site": ["H", "4e", 0.3097, 0.1242, 0.3353], "charge": 0}, "method": {"name": "r²SCAN+U+rVV10 (U = 1 eV on V) supercell, relaxed in a fixed cell", "program": "dft", "known_error": ""}, "notes": ["It is in an antiferromagnetic supercell of 300 atoms that repeats every 13.0 Å.", "In the compound the chemical potential of H is at most its element's, and wherever it is lower, the vacancy costs less by as much.", "Only the neutral defect was calculated, though in a crystal with a gap a charged one may cost less.", "An element's sites are numbered in the order in which the structure lists them.", "The remaining notes are on the crystal's structure and ground state.", "r²SCAN+U+rVV10 can choose the wrong magnetic order, or give one to a crystal that really has none.", "A U can give moments to a compound with one d electron that really has none, as it does the metal SrVO₃, and VO₂, whose ions really pair."], "caution": "Some of these results are doubtful; see the notes after them.", "values": {"formation_energy_with_its_atom_put_in_its_element_eV": 2.5, "element_as": "H₂ molecules", "change_of_net_moment_muB": 1.0}, "structure": {"cell": {"a": 3.84, "b": 6.513, "c": 19.643}, "sites": [["V", "4e", 0.4289, 0.4347, 0.0821], ["C", "2c", 0, 0.1993, 0.25], ["C", "4e", 0.1011, 0.1239, 0.7216], ["O", "4e", 0.4337, 0.4825, 0.8417], ["N", "2a", 0.939, 0, 0], ["N", "4e", 0.1598, 0.0782, 0.2948], ["H", "2c", 0, 0.3645, 0.25], ["H", "4e", 0.096, 0.0424, 0.04], ["H", "4e", 0.2133, 0.2481, 0.6927], ["H", "4e", 0.2162, 0.1218, 0.5132], ["H", "4e", 0.3097, 0.1242, 0.3353], ["F", "4e", 0.0701, 0.4121, 0.4331], ["F", "4e", 0.4286, 0.144, 0.096], ["F", "4e", 0.435, 0.3219, 0.9744]], "relaxed_in": "r²SCAN+U+rVV10 (U = 1 eV on V)", "starting_structure": "a measured one from the Crystallography Open Database"}, "ground_state": {"method": "r²SCAN+U+rVV10", "program": "dft", "energy_above_hull_meV_per_atom": 105, "magnetic_order": "antiferromagnetic"}, "notes_on_the_results": {"notes": ["Those differ slightly, which adds to the error of any difference between the runs, and can by itself fail a check.", "Of the sites that DFT relaxed, the cheapest is H5.", "Relaxing moves the nearest atom, N, by 0.10 Å outwards. That counts only the distance from the site, and the whole move is up to 0.51 Å. The distances that shorten by 0.4 Å or more, to under 3.6 Å, are 1 H–V from 3.99 to 3.35 Å, 1 C–F from 3.64 to 3.22 Å, 1 N–O from 3.77 to 3.31 Å, 1 H–O from 2.99 to 2.54 Å, 1 H–O from 3.41 to 2.85 Å, 1 C–H from 3.62 to 3.19 Å and 13 more, which may include new bonds. Further out, 3 H move by 0.7 to 0.9 Å.", "The crystal's gap in r²SCAN+U+rVV10 is 2.64 eV, and the vacancy leaves 2.0 empty states in it, about 2.1 eV above the valence band, and 1.0 empty states about 0.2 eV above the valence band. Further empty levels lie down to about 0.3 eV under the conduction band, and its filled levels lie up to about 0.2 eV above the valence band.", "If H's charge in the crystal is +1, as was assumed, its vacancy leaves one hole. A U can hold it on single atoms, so relaxations were started with it on chosen atoms, and with none chosen. In the lowest, it goes partly to 1 V at 2.8 Å from the empty site. The moment within that atom's sphere is 0.4 μB, against 0.7 in the crystal. Of the three starts, two ended in that state. The start with none chosen ended with it partly on 1 V at 2.8 Å, 0.05 eV higher. No start put a hole on an anion. Other placements may be lower.", "A learned potential (PET-OMat) gave DFT its first guesses, and found no other low minimum by pushing the atoms around this vacancy. Also relaxed: H4, 0.01 eV higher (its largest move is H's 2.24 Å and its shortest new contact is H–N at 1.07 Å). Further sites were relaxed only with that potential, which puts H2, H1 and H3 higher, though it can misrank them."]}, "run_times": {"this_property": ["Choice of a supercell: 2 s on 16 vCPUs (AMD EPYC).", "The learned potential PET-OMat, relaxations of a supercell with a vacancy (299 atoms, 5 defect positions): 25 min on 16 vCPUs (AMD EPYC).", "r²SCAN+U+rVV10 relaxation in a fixed cell, 5 runs (3 k-points, spin-polarised): from 4.3 min (300 atoms, 8 steps) to 24 min (299 atoms, 16 steps) on 16 vCPUs, summing to 69 min.", "r²SCAN+U+rVV10 single point, 7 runs (spin-polarised): from 32 s (100 atoms, 9 k-points) to 6.7 min (299 atoms, 8 k-points) on 16 vCPUs, summing to 25 min.", "r²SCAN+U+rVV10 relaxation in a fixed cell, 2 runs (299 atoms, 3 k-points, spin-polarised): 1.7 h (14 steps) and 2.9 h (20 steps) on 32 vCPUs (AMD EPYC).", "Together these used 180 vCPU-hours.", "Its runs, timed or not, include those on the perfect crystal, but not any shared ones behind its element's energy."]}}